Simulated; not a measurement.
{"title": "Be in place of In, by its depth in InP(110)", "sort": "surface segregation", "process": "epitaxy on InP from the vapour, or its doping, pretreatment or contamination", "equation": "Be (deep) + In (shallow) → Be (shallow) + In (deep)", "surface": "InP(110): unreconstructed, and the face of cleavage rather than the usual one of growth. It is clean.", "series": [{"series": "surface segregation, as the dopant changes (its sublattice: cation sites; crystal: InP; face: (110); cover: none)", "what_changes": "the dopant", "here": "Be"}, {"series": "surface segregation, as the face changes (dopant: Be; its sublattice: cation sites; crystal: InP; cover: none)", "what_changes": "the face", "here": "(110)"}, {"series": "surface segregation, as the crystal changes (dopant: Be; its sublattice: cation sites; face: (110); cover: none)", "what_changes": "the crystal", "here": "InP"}], "method": {"slab": "The slab has 9 atomic layers, and was built at the bulk's r²SCAN+rVV10 lattice constants. Its lowest layer is held, as is the underside's ending of H. The top's reconstruction and cover were chosen, and weren't tested against others. The dopant was relaxed from the lattice's sites. No other form, such as an interstitial, was searched for. For this record DFT relaxed all but the 24 held atoms of the slab's 120 (BeIn₅₃P₅₄H₁₂), in a periodic cell of 12.49 by 11.77 Å at 90° (1.47 nm²) that is 30 Å high.", "dft": "Plane-wave PAW DFT in our DFT code, with a cutoff of 510 eV (around which the plane waves fade out), a 2×2 mesh of k-points shifted from Γ by 0.5 and 0.5 of a step, Gaussian smearing of 0.02 eV and a dipole correction. Structures were converged on r²SCAN+rVV10's own forces, to 0.03 eV/Å unless a doubt says otherwise, by our optimiser, in which a learned potential only chooses the next point. Each energy is then a single point with a search for lower electronic states, magnetic ones included. The values in HSE06-D3(BJ), rev-vdW-DF2 and RPBE are such single points on r²SCAN+rVV10's structures, and not those methods' own minima or saddles. RPBE has no dispersion term, so can put a state that dispersion binds, as it does a large adsorbed molecule, far too high.", "search": "Each slab was relaxed by DFT from the built lattice, with no search for rebuilt forms, so a lower form may exist.", "warnings": "The optimiser's points go through the program's interface for dynamics, which can warn of a trajectory's energy whenever the search jumps to an unrelated structure. A real change of electronic state at a given structure shows against its single point, and is then listed as a doubt."}, "known_errors": ["This sort of step missed our check against measurements. Against 6 measured segregation enthalpies on Si(001) and Ge(001), r²SCAN+rVV10 was off by 0.29 eV on average (53% of their mean size), and too low in 4. On the same structures the error was 0.30 eV (53%) in HSE06-D3(BJ), 0.26 eV (47%) in rev-vdW-DF2, 0.28 eV (51%) in RPBE. Of 9 differences over 0.3 eV between those cases, r²SCAN+rVV10 had the right sign in 8, and was off by 0.39 eV (72%) on average. The references are all one laboratory's, from growth that may not have reached equilibrium, and no compound was checked.", "On our structures, mostly of non-metals, VASP's single points repeated 133 of r²SCAN+rVV10's barriers to 0.008 eV on average (1% of their mean size), and 159 reaction energies to 0.012 eV (1%). A finer k-mesh moved such values by under 0.01 eV on average (under 1%), and by 0.17 eV at most.", "Segregation energies can depend more on the k-mesh than that average, where the dopant gives a carrier. A dopant can also give its carrier to the surface's own states, and its energy then needn't have levelled off by the deep reference's layer.", "Energies are electronic ones, extrapolated to no smearing, with no zero-point, thermal or entropy terms and no spin–orbit coupling. They hold for this slab and coverage, and the slab's size wasn't varied for this case."], "doubts": ["Some of these results are doubtful; see the notes after them."], "values": [{"quantity": "segregation energy to the top atomic layer", "definition": "The neutral slab's energy with the Be atom there, less that with it in the sixth atomic layer, so it's negative where the shallower site is favoured. There is one Be atom to 147 Å² of the face, so neither state is the dilute bulk's. A state whose carrier was spread out was also relaxed from the structure and moments of one in which it's trapped.", "eV": {"r²SCAN+rVV10": -0.19, "HSE06-D3(BJ)": -0.4, "rev-vdW-DF2": 0.14, "RPBE": 0.07}, "agreement": "The slab's 3 methods with dispersion disagree on the sign, and span 0.54 eV, or 284% of r²SCAN+rVV10's value. RPBE, without dispersion, has the opposite sign to r²SCAN+rVV10."}, {"quantity": "segregation energy to the second atomic layer", "definition": "As for the value before, at this site.", "eV": {"r²SCAN+rVV10": -0.13, "HSE06-D3(BJ)": -0.41, "rev-vdW-DF2": 0.08, "RPBE": 0.06}, "agreement": "The slab's 3 methods with dispersion disagree on the sign, and span 0.49 eV, or 377% of r²SCAN+rVV10's value. RPBE, without dispersion, has the opposite sign to r²SCAN+rVV10."}, {"quantity": "segregation energy to the third atomic layer", "definition": "As for the value before, at this site.", "eV": {"r²SCAN+rVV10": -0.04, "HSE06-D3(BJ)": -0.07, "rev-vdW-DF2": -0.02, "RPBE": -0.02}, "agreement": "The slab's 3 methods with dispersion agree on the sign, and span 0.05 eV."}, {"quantity": "segregation energy to the fourth atomic layer", "definition": "As for the value before, at this site.", "eV": {"r²SCAN+rVV10": -0.03, "HSE06-D3(BJ)": -0.04, "rev-vdW-DF2": -0.02, "RPBE": -0.01}, "agreement": "The slab's 3 methods with dispersion agree on the sign, and span 0.02 eV."}], "notes": ["HSE06-D3(BJ)'s values are less sure, since the program warned of the state “Be in the third atomic layer”, the state “Be in the fourth atomic layer” and the state “Be in the sixth atomic layer” (gap may close).", "In HSE06-D3(BJ) the atoms' moments differ much from r²SCAN+rVV10's in the state “Be in the sixth atomic layer”."], "states": {"about": "All of these are r²SCAN+rVV10's, unless a key names another method. An atom's number is its place in the cell, and a bonded neighbour is any atom within about 1.3 times the sum of the covalent radii, which at a saddle can be a mere contact. Atoms' moments are Hirshfeld's. A slab's gap and edges are those of the whole thin slab at its k-points, surface states and underside included, so they aren't the material's own. Those points omit Γ, so they can overstate even the slab's gap, and serve only to compare states. The dipole is the whole cell's, and is positive where its positive end is on top.", "each": [{"state": "Be in the top atomic layer", "formula": "BeIn₅₃P₅₄H₁₂", "forms_relaxed_by_dft": 1, "bonded_neighbours_Å": {"Be8": "P4 2.12, P20 2.13, P5 2.21"}, "bader_charges_e": {"Be8": 1.61}, "moments_muB": {"cell": 1.0, "P5": 0.69}, "gap_eV": {"r²SCAN+rVV10": 0.67, "HSE06-D3(BJ)": 1.1}, "band_edges_from_the_vacuum_eV": {"r²SCAN+rVV10": {"highest_filled": -5.49, "lowest_empty": -4.82}, "HSE06-D3(BJ)": {"highest_filled": -5.68, "lowest_empty": -4.58}}, "dipole_e_Å": 0.0, "positions_Å": "P4 2.34 4.38 24.19; P5 6.00 4.67 23.80; Be8 3.98 5.51 23.47; P20 4.15 7.13 22.10"}, {"state": "Be in the second atomic layer", "formula": "BeIn₅₃P₅₄H₁₂", "forms_relaxed_by_dft": 1, "bonded_neighbours_Å": {"Be16": "P4 2.18, P14 2.22, P13 2.22, P28 2.26"}, "bader_charges_e": {"Be16": 1.61}, "moments_muB": {"cell": 1.0, "P4": 0.66}, "gap_eV": {"r²SCAN+rVV10": 0.64, "HSE06-D3(BJ)": 1.06}, "band_edges_from_the_vacuum_eV": {"r²SCAN+rVV10": {"highest_filled": -5.38, "lowest_empty": -4.73}, "HSE06-D3(BJ)": {"highest_filled": -5.55, "lowest_empty": -4.49}}, "dipole_e_Å": 0.11, "positions_Å": "P4 2.08 4.18 23.47; P13 0.22 1.54 21.90; P14 3.95 1.54 21.90; Be16 2.08 2.75 21.83; P28 2.08 4.18 20.09"}, {"state": "Be in the third atomic layer", "formula": "BeIn₅₃P₅₄H₁₂", "forms_relaxed_by_dft": 2, "bonded_neighbours_Å": {"Be32": "P44 2.23, P20 2.24, P29 2.27, P28 2.27"}, "bader_charges_e": {"Be32": 1.61}, "moments_muB": {"cell": 0.8}, "gap_eV": {"r²SCAN+rVV10": 0.04, "HSE06-D3(BJ)": 0.1}, "band_edges_from_the_vacuum_eV": {"HSE06-D3(BJ)": {"highest_filled": -5.75, "lowest_empty": -5.64}}, "dipole_e_Å": -0.12, "positions_Å": "P20 4.16 7.19 21.61; P28 2.31 4.52 19.88; P29 6.02 4.52 19.88; Be32 4.16 5.83 19.84; P44 4.16 7.12 18.01"}, {"state": "Be in the fourth atomic layer", "formula": "BeIn₅₃P₅₄H₁₂", "forms_relaxed_by_dft": 2, "bonded_neighbours_Å": {"Be40": "P28 2.23, P52 2.25, P38 2.26, P37 2.26"}, "bader_charges_e": {"Be40": 1.61}, "moments_muB": {"cell": 0.52}, "gap_eV": {"r²SCAN+rVV10": 0.02, "HSE06-D3(BJ)": 0.09}, "dipole_e_Å": -0.05, "positions_Å": "P28 2.08 4.17 19.62; P37 0.23 1.59 17.77; P38 3.93 1.59 17.77; Be40 2.08 2.88 17.80; P52 2.08 4.17 15.95"}, {"state": "Be in the sixth atomic layer", "formula": "BeIn₅₃P₅₄H₁₂", "forms_relaxed_by_dft": 2, "bonded_neighbours_Å": {"Be64": "P52 2.25, P76 2.25, P62 2.26, P61 2.26"}, "bader_charges_e": {"Be64": 1.61}, "gap_eV": {"r²SCAN+rVV10": 0.0, "HSE06-D3(BJ)": 0.08}, "dipole_e_Å": 0.1, "positions_Å": "P52 2.08 4.17 15.44; P61 0.23 1.58 13.62; P62 3.93 1.58 13.62; Be64 2.08 2.87 13.61; P76 2.08 4.15 11.76"}]}, "notes_on_the_results": {"doubts": ["In the deep reference the dopant's carrier is spread out, while with the dopant in some shallower sites it's trapped on one other atom. Those values include that trapping, which a hybrid tends to favour."]}, "run_times": ["r²SCAN+rVV10 relaxation in our DFT code, with the learned potential PET-MAD choosing the steps, 8 runs (120 atoms): 494 to 1,557 s each on 16 vCPUs (AMD EPYC, Intel Xeon).", "r²SCAN+rVV10 single point in our DFT code, with a search for lower electronic states, 8 runs (120 atoms): 230 to 915 s each on 16 vCPUs (AMD EPYC, Intel Xeon, Intel Xeon 6975P-C).", "rev-vdW-DF2 single point in our DFT code, with a search for lower electronic states, 5 runs (120 atoms): 185 to 974 s each on 16 vCPUs (AMD EPYC, Intel Xeon).", "RPBE single point in our DFT code, with a search for lower electronic states, 5 runs (120 atoms): 143 to 456 s each on 16 vCPUs (AMD EPYC, Intel Xeon).", "HSE06-D3(BJ) single point in our DFT code, with a search for lower electronic states, 5 runs (120 atoms): 28 to 34 s each on one H100."]}